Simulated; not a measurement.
{"formula": "MgNiPdIn", "space_group": "F-43m", "property": "plasma frequency and Fermi velocity", "method": {"name": "r²SCAN", "program": "The DFT code and BoltzTraP2 26.3.1", "known_error": "In our tests on 28 metals, its plasma frequencies missed the measured ones by 13% in the median and were mostly too high, most of all in the magnets Fe and FeSn, at 1.7 and 2.6 times the measured."}, "notes": ["BoltzTraP2 interpolated the bands from 120 irreducible k-points. The sums over the Fermi surface are at 300 K, without spin–orbit coupling. The plasma frequency is Drude's, unscreened. All electrons are taken to have one mean free path λ, which isn't calculated. Correlations that make electrons heavier are left out."], "values": {"plasma_frequency_eV": 7.03, "rms_fermi_velocity_1e5_m_per_s": 7.98, "resistivity_times_mean_free_path_1e-16_ohm_m2": 8.1}, "structure": {"cell": {"a": 6.289}, "sites": [["Mg", "4a", 0, 0, 0], ["Ni", "4c", 0.25, 0.25, 0.25], ["Pd", "4d", 0.75, 0.75, 0.75], ["In", "4b", 0.5, 0.5, 0.5]], "relaxed_in": "r²SCAN", "starting_structure": "a calculated one from the Open Quantum Materials Database"}, "ground_state": {"method": "r²SCAN", "program": "dft", "energy_above_hull_meV_per_atom": 53, "magnetic_order": "none"}, "notes_on_the_results": {"notes": ["On their own k-mesh, these sums have 0.46 states per eV and atom at the Fermi level."]}, "run_times": {"this_property": ["r²SCAN single point with band energies, 3 runs (4 atoms, 9×9×9 k-mesh): from 10 s (bands at 56 k-points) to 19 s (bands at 320 k-points) on 4 vCPUs (AMD EPYC), summing to 42 s.", "BoltzTraP2, band interpolation and Boltzmann transport, 2 runs (4 atoms, 3 bands): 8 s (56 irreducible k-points) and 9 s (120 irreducible k-points) on 4 vCPUs (Intel Xeon).", "Together these used 3.9 vCPU-minutes."]}}